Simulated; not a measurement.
{"formula": "Ba3Al2Ge3", "space_group": "Cmcm", "property": "Bader charges", "method": {"name": "r²SCAN, with Bader's analysis of the density", "program": "our DFT code", "known_error": "In our tests on over 100 crystals, our DFT code's and VASP's mean charges of an element differed by 0.01 e in the median, and by about 0.3 e at most, in perchlorates, where our DFT code's match a calculation with all the electrons."}, "notes": ["Sites are numbered by element in the order of the structure's list, and are given only where an element's atoms differ by 0.05 e or more.", "A Bader charge is not an oxidation state: in a salt it's usually smaller, and in an alloy it also counts how the atoms share the space.", "Our own script averages the atoms' charges, and gives any maximum of the density on a bond between two like atoms of a non-metal or metalloid to those atoms.", "Electrons between the atoms, as in an electride, count as an atom's unless the density has a maximum there."], "structure": {"cell": {"a": 4.617, "b": 13.083, "c": 15.368}, "sites": [["Ba", "4c", 0, 0.1463, 0.25], ["Ba", "8f", 0, 0.4281, 0.1038], ["Al", "8f", 0, 0.265, 0.5944], ["Ge", "4c", 0, 0.8321, 0.25], ["Ge", "8f", 0, 0.154, 0.0451]], "relaxed_in": "r²SCAN", "starting_structure": "a calculated one from the Alexandria database"}, "values": {"mean_charges_e": {"Ba": 1.16, "Al": 1.17, "Ge": -1.94}, "charges_of_unlike_sites_e": {"Ba1": 1.08, "Ba2": 1.19}, "mean_basin_volumes_Å3": {"Ba": 30.2, "Al": 14.2, "Ge": 37.7}}, "ground_state": {"method": "r²SCAN", "program": "our DFT code", "energy_above_hull_meV_per_atom": 22, "magnetic_order": "none"}, "run_times": {"this_property": ["Our DFT code, r²SCAN single point with Bader charges (16 atoms, 192 k-points): 25 s on 16 vCPUs (AMD EPYC)."]}}